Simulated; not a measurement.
{"formula": "Sc6Ge2PTe3", "space_group": "C2/m", "property": "relaxed structure and formation energy", "method": {"name": "r²SCAN", "program": "dft", "known_error": "On compounds other than oxides and halides in our tests, it missed measured formation enthalpies by 0.06 eV per atom and volumes by 1.6% on average. Its competing phases and elements may have used any of our builds. Put on one zero, their energies agreed within 0.13 meV per atom in nine of ten, but about one magnetic run in fifty ended in another state."}, "notes": ["A learned potential took the relaxation's first steps, and DFT finished it. No distortion of lower symmetry was looked for, except any that an order of spins or orbitals brings, so the crystal may be unstable against one.", "The values with spin–orbit coupling rest on a further run, with no atom moved. All the others leave it out.", "The hull is built from a list of measured and predicted phases of these elements, in the same method. Most of those were relaxed by a learned potential and then loosely by DFT, which in a few left the potential's cell as it was.", "In our tests the cohesive energies of 22 transition metals missed by 0.4 eV per atom on average, and a compound carries its elements' errors in proportion.", "The states at the Fermi level are averaged over about 0.1 eV.", "A label such as Sc1 counts that element's sites, in the structure's order.", "The formation energy is relative to hcp Sc (ferromagnetic in r²SCAN, unlike the real metal; the moments lower that metal by about 40 meV per Sc atom), diamond Ge, black P (measured enthalpies usually start from red P or else from white P, which lies higher) and trigonal Te.", "Our list of phases has no other structure of this formula, so none was compared."], "values": {"formation_energy_eV_per_atom": -1.323, "energy_above_hull_meV_per_atom": 18, "cohesive_energy_eV_per_atom": 4.83, "band_gap_eV": 0.0, "states_at_fermi_level_per_eV_per_atom": 0.24, "unenhanced_sommerfeld_coefficient_mJ_per_K2_per_mol_of_atoms": 0.57, "density_g_per_cm3": 5.01, "volume_Å3_per_atom": 22.87, "magnetic_order": "none", "formation_energy_with_spin_orbit_eV_per_atom": -1.319, "band_gap_with_spin_orbit_eV": 0.0, "states_at_fermi_level_with_spin_orbit_per_eV_per_atom": 0.25, "dimensions_of_bonding": 3, "is_polar": false, "nearest_neighbours_Å": {"Sc–P": 2.69, "Sc–Ge": 2.71, "Sc–Te": 2.98}, "neighbours": {"Sc1": "1 P at 2.69 Å, 2 Ge at 2.72 Å, 3 Te (2 at 2.98 and 1 at 3.00 Å) and 3 Sc (2 at 3.65 and 1 at 3.70 Å)", "Sc2": "1 P at 2.69 Å, 2 Ge at 2.71 Å, 3 Te (2 at 2.98 and 1 at 3.00 Å) and 3 Sc (2 at 3.65 and 1 at 3.69 Å)", "Ge": "6 Sc (4 at 2.71 and 2 at 2.72 Å) [octahedron, angles 84 to 95°]", "P": "6 Sc at 2.69 Å [PSc₆ octahedron, angles 86 to 94°]", "Te1": "6 Sc (4 at 2.98 and 2 at 3.00 Å) [TeSc₆ octahedron, angles 83 to 97°]", "Te2": "6 Sc (4 at 2.98 and 2 at 3.00 Å) [TeSc₆ octahedron, angles 83 to 97°]"}, "shortest_distances_of_other_pairs_Å": {"Ge–Ge": 3.98}, "lowest_mixture_of_other_formulas": [{"formula": "Sc2GeTe", "space_group": "P6_3/mmc", "share_of_atoms": 0.667, "formation_energy_eV_per_atom": -1.204, "structure_is_by_analogy": true}, {"formula": "Sc2PTe", "space_group": "P6_3/mmc", "share_of_atoms": 0.333, "formation_energy_eV_per_atom": -1.615, "structure_is_by_analogy": true}], "energy_above_that_mixture_meV_per_atom": 18}, "structure": {"cell": {"a": 6.897, "b": 11.942, "c": 7.05, "beta": 109.04}, "sites": [["Sc", "4i", 0.2587, 0, 0.7852], ["Sc", "8j", 0.2364, 0.1652, 0.2138], ["Ge", "4g", 0, 0.3334, 0], ["P", "2a", 0, 0, 0], ["Te", "2d", 0, 0.5, 0.5], ["Te", "4h", 0, 0.1676, 0.5]], "relaxed_in": "r²SCAN", "before_relaxation": {"source": "a calculated one from the Alexandria database", "space_group": "C2/m", "cell": {"a": 6.898, "b": 11.938, "c": 7.062, "beta": 108.98}, "sites": [["Sc", "4i", 0.2566, 0, 0.7842], ["Sc", "8j", 0.2355, 0.1644, 0.2139], ["Ge", "4g", 0, 0.3335, 0], ["P", "2a", 0, 0, 0], ["Te", "2d", 0, 0.5, 0.5], ["Te", "4h", 0, 0.1682, 0.5]]}}, "notes_on_the_results": {"notes": ["Through its 1 P and 3 Te, each Sc shares edges with 5 Sc, and corners with 10 Sc (Sc–P/Te–Sc 84 to 180°). That count leaves out Ge.", "No lower state came from starting with parallel spins."]}, "run_times": {"relaxation_and_ground_state": ["The learned potential PET-MAD, first guess at the structure, which DFT may not use (12 atoms): 13 s on 4 vCPUs (AMD EPYC).", "r²SCAN single point, 2 runs (12 atoms): 15 s (32 k-points, spin-polarised) and 15 s (5×5×5 k-mesh, light settings) on 4 vCPUs (AMD EPYC).", "r²SCAN single point, 3 runs (12 atoms): from 10 s (5×5×5 k-mesh, spin-polarised, light settings) to 15 s (7×7×7 k-mesh) on 16 vCPUs (AMD EPYC), summing to 36 s.", "r²SCAN relaxation (12 atoms, 160 k-points, 4 steps): 17 s on 16 vCPUs (AMD EPYC).", "r²SCAN single point with band energies (12 atoms, 180 k-points, bands at 244 k-points): 20 s on 16 vCPUs (AMD EPYC).", "r²SCAN single point with density of states (12 atoms, 84 k-points, 672-point k-mesh for the density of states): 12 s on 16 vCPUs (AMD EPYC).", "r²SCAN+SOC single point with density of states (12 atoms, 84 k-points, 672-point k-mesh for the density of states): 53 s on 16 vCPUs (AMD EPYC).", "Together these used 40 vCPU-minutes."]}}